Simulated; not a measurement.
{"property": "migration barrier of a dopant or an impurity", "host": "Sc2O3", "host_structure": "bixbyite", "guest": "V", "defect": "interstitial V", "charge": 2, "unpaired_electrons": 3, "choice_of_charge": "A rough first look in r²SCAN tried the charges +5, +4, +3 and +2. This one was taken as the lowest of those over part of the gap. It needn't be the stable one at a given Fermi level.", "definition": "The highest point of the lowest path that was found on which the guest can travel without end in at least one direction, counted from the defect's lowest form (a form is a relaxed local minimum), at a fixed charge and spin. As for diffusion in equilibrium, the path needn't pass through that form, though a guest that starts there has to get out of it first. The guest may take a host atom's site while that atom stays beside it (within 3.3 Å for the lowest form, unless the path has a lower one, and about 4.7 Å on the way, or 0.3 Å more in the larger cell). It leaves out the energy to form the defect, and any trapping at others.", "method": "Plane-wave PAW DFT in our DFT code, on the host's r²SCAN lattice, with the supercell fixed and all atoms free. Forms were relaxed from many starts and joined by climbing-image elastic bands, in r²SCAN at 420 eV, in 80 sites with one mean-value k-point. The search then went on from its low forms and hops in 320 sites with the Γ point. In all it took 240 relaxations and 173 bands in r²SCAN. r²SCAN's barrier is from single points on the deciding structures, at 520 eV with one mean-value k-point. HSE06's adds to each of those the change from r²SCAN to HSE06 in the 80-site cell, where both relaxed the forms and the bands. HSE06 had no search of its own. The number of unpaired electrons was held, and a path on which it changes could be lower. A charged cell has a uniform background, and no correction, which would nearly cancel in a barrier. There is no zero-point, thermal, spin–orbit or added dispersion term.", "known_errors": "Against measured barriers of interstitials, r²SCAN missed 13 in covalent semiconductors, mostly silicon, by 0.11 eV on average (at worst 0.75 too low); 5 of H, Li and He in TiO₂, SnO₂ and In₂O₃ by 0.42 eV on average (at worst 1.15 too low); and 10 loosely measured ones, most in nitrides, by 0.43 eV on average (at worst 1.15 too low). HSE06 did about as well. None was of a halogen or in HfO₂, ZrO₂ or Al₂O₃, and a measured barrier can include trapping or be along a harder direction. The search can miss a lower form or path. A second one, with other random starts and twice the effort, moved 3 of 97 barriers by over 0.1 eV. VASP, on the same structures, came within 0.02 eV of 18 r²SCAN barriers of closed-shell defects in hosts with a gap, on average, and 0.11 at worst.", "migration_barrier_eV": {"r2SCAN": 2.33, "HSE06": 2.28}, "r2SCAN_barrier_is_for_travel": "in all three dimensions", "directions": {"about": "These are r²SCAN's as relaxed, and those by extent count from form A. Directions and planes are in the conventional cell, and stand for their equivalents, which together may span more dimensions than one path does. All but the lowest had a lighter search, and so are upper bounds.", "r2SCAN_barriers_by_extent_of_travel_eV": {"in all three dimensions": 2.33}}, "path": {"about": "Structures and energies here are r²SCAN's as relaxed, before the final single points, and energies count from form A. A letter stands for all of a form's copies by symmetry, and a hop may be taken either way. Up to five of the lowest forms are listed, with those on the path. Other atoms than those named may lie well off their sites.", "forms": {"A": {"r2SCAN_energy_eV": 0.0, "is": "V between the sites. Nearest to the guest are 6 O at 2.08 to 2.14 Å and 4 Sc at 2.55 to 2.58 Å."}, "B": {"r2SCAN_energy_eV": 0.07, "is": "V between the sites. Nearest to the guest are 6 O at 2.08 Å."}, "C": {"r2SCAN_energy_eV": 1.26, "is": "V between the sites. Nearest to the guest are 6 O at 1.98 to 2.19 Å and 1 Sc at 2.40 Å."}, "D": {"r2SCAN_energy_eV": 1.33, "is": "V 0.5 Å from a site of Sc, with a displaced Sc atom 2.4 Å from it. Nearest to the guest are 3 O at 2.01 Å, 3 O at 2.34 Å and 1 Sc at 2.44 Å."}, "E": {"r2SCAN_energy_eV": 1.56, "is": "V 0.3 Å from a site of Sc, with a displaced Sc atom 2.5 Å from it. Nearest to the guest are 5 O at 2.02 to 2.22 Å, 1 O at 2.43 Å and 1 Sc at 2.50 Å."}}, "hops": [{"hop": 1, "between": ["C", "A"], "largest_moves": "V by 2.2 Å", "r2SCAN_energies_along_it_eV": [1.26, 1.6, 2.09, 2.33, 2.11, 1.51, 0.48, 0.0], "is_the_highest": true, "its_moments_or_occupations_change_on_the_way": true}], "a_sequence_of_hops_that_repeats": [1, 1], "at_the_highest_saddle": "Nearest to the guest are 4 O at 1.93 to 2.11 Å."}, "other_spins_with_energies_over_this_lowest_form": [{"unpaired_electrons": 1, "lowest_form_eV": {"r2SCAN_in_the_smaller_cell": 0.63}, "top_of_its_path_eV": {"r2SCAN_in_the_smaller_cell": 3.03}}], "r2SCAN_as_relaxed_by_sites_in_the_supercell_eV": {"80": 2.47, "320": 2.33, "80, for the larger cell's form and saddle": 2.43}, "structures": {"about": "The cells are the host's r²SCAN ones. The atoms are those within 4.5 Å of the guest, in Å from it, as r²SCAN relaxed them. The saddle needn't lie beside the lowest form.", "space_group": "Ia-3 (206)", "conventional_cell_ang": [[9.835, 0.0, 0.0], [0.0, 9.835, 0.0], [0.0, 0.0, 9.835]], "supercell_ang": [[-9.835, 9.835, 9.835], [9.835, -9.835, 9.835], [9.835, 9.835, -9.835]], "lowest_form": ["V 0.00 0.00 0.00", "O 0.04 0.09 2.07", "O -2.07 0.04 -0.09", "O 0.09 -2.07 -0.04", "O -0.26 0.05 -2.12", "O 0.05 2.12 0.26", "O 2.12 -0.26 -0.05", "Sc -1.47 -1.47 1.47", "Sc 1.72 1.34 1.37", "Sc -1.37 1.72 -1.35", "Sc 1.34 -1.37 -1.72", "O 0.11 2.76 -2.40", "O 2.76 2.40 -0.11", "O 2.40 0.11 -2.76", "O -0.29 -2.58 2.69", "O -2.69 -0.29 2.58", "O -2.58 -2.69 0.29", "Sc -3.35 1.23 1.25", "Sc 1.23 -1.25 3.35", "Sc -1.25 -3.35 -1.23", "O -2.65 2.75 -0.08", "O 2.75 0.08 2.65", "O 0.08 -2.66 -2.75", "Sc 3.67 0.88 -1.24", "Sc 1.24 3.67 -0.88", "Sc 0.88 1.24 -3.67", "Sc -1.25 0.87 3.72", "Sc 0.87 -3.72 1.25", "Sc -3.72 -1.25 -0.87", "Sc -1.25 3.67 1.25", "Sc 3.67 -1.25 1.25", "Sc -1.25 -1.25 -3.67", "O -2.17 2.37 2.62", "O 2.37 -2.62 2.17", "O -2.62 -2.17 -2.37", "O 2.35 2.82 2.59", "O -2.59 2.35 -2.82", "O 2.82 -2.59 -2.35"], "highest_saddle": ["V 0.00 0.00 0.00", "O -0.01 1.43 1.29", "O -0.27 -1.41 -1.39", "O 1.65 -0.75 1.00", "O -0.85 1.32 -1.41", "O 1.79 1.41 -1.09", "O -2.36 -0.86 0.85", "Sc 0.89 0.04 -2.50", "Sc -2.57 0.56 -0.66", "Sc 1.24 -2.44 -0.33", "Sc 0.48 2.80 -0.20", "Sc 0.85 0.26 2.75", "O 2.39 -1.15 -1.67", "Sc 3.27 0.17 -0.25", "O -0.31 -3.35 0.67", "O -0.71 -1.05 3.29", "O -3.00 1.81 0.85", "Sc -1.60 2.38 2.30", "Sc -1.57 -2.55 2.16", "O -3.18 -0.95 -1.77", "Sc -1.64 -1.99 -2.81", "O -0.25 -0.77 -3.97", "O -0.71 3.92 1.16", "O -0.34 1.60 3.87", "O 2.00 3.77 0.68", "O 2.38 -3.45 1.12", "O 2.39 1.51 3.34", "Sc -3.71 -2.31 -0.30", "Sc -1.65 3.03 -2.74", "Sc 3.27 -1.94 2.24", "O 2.01 -1.19 3.75", "O -0.26 4.15 -1.56", "O 1.90 1.14 -3.88"]}, "warnings_in_any_run_including_those_set_aside": {"cutoff_below_recommended": "The cutoff of 420 eV is below the recommended 500 eV.", "changed_orbitals": "An atom's p, d or f electrons moved to other orbitals or atoms between two SCF runs.", "changed_spin": "The magnetic moment of an atom or the cell changed by 0.7 Bohr magnetons between two SCF runs.", "neb_electronic_states": "The barrier may be based on energies from two different electronic states.", "neb_end_point": "The last end point is at least 1.227 eV higher than another geometry on the same side of the energy maximum, so the barrier from this end point is underestimated."}, "run_times": ["a first look at one charge, with several r²SCAN relaxations side by side, in our DFT code (81 atoms): 551 s on 16 vCPUs (AMD EPYC).", "a stretch of the search, which is many r²SCAN relaxations and elastic bands, in our DFT code, 9 runs (81 atoms): 337 to 7,872 s each on 16 vCPUs (AMD EPYC, Intel Xeon).", "r²SCAN single point, in our DFT code, 6 runs (81 atoms): 19 to 52 s each on 16 vCPUs (AMD EPYC, Intel Xeon).", "a stretch of the search, which is many r²SCAN relaxations and elastic bands, in our DFT code, 2 runs (81 to 321 atoms): 4,523 to 7,563 s each on 32 vCPUs (AMD EPYC, Intel Xeon).", "r²SCAN single point, at the higher cutoff and on the finer mesh, in our DFT code, 3 runs (321 atoms): 318 to 343 s each on 16 vCPUs (AMD EPYC).", "relaxations in r²SCAN and then in HSE06, in our DFT code, 2 runs (81 atoms): 161 to 165 s each on 16 vCPUs (AMD EPYC).", "elastic bands in r²SCAN and then in HSE06, with their ends' relaxations, in our DFT code (81 atoms): 1,544 s on 16 vCPUs (AMD EPYC).", "HSE06 single point, in our DFT code (81 atoms): 123 s on 16 vCPUs (AMD EPYC)."]}